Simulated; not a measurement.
{"formula": "La3Pt2Cu2Si4", "space_group": "Immm", "property": "electric field gradients and quadrupole couplings", "method": {"name": "r²SCAN", "program": "dft", "known_error": "These runs use's own PAW data, which differ from the ground state's."}, "notes": ["The gradients are for atoms at rest. Vzz is the tensor's principal value of largest size. A coupling is the size of eQVzz/h, for the isotope's tabulated quadrupole moment Q (Stone, IAEA, INDC(NDS)-0833, 2021). A site's number counts its element's sites in the structure's order.", "Spin–orbit coupling is left out, which can move the gradients at and beside Pt. In our tests it moved some heavy elements' by next to nothing, and Bi's in Bi₂Se₃ by over half.", "We haven't compared a gradient at Pt with measurement, so the known error doesn't cover it."], "structure": {"cell": {"a": 4.195, "b": 4.313, "c": 24.218}, "sites": [["La", "2a", 0, 0, 0], ["La", "4j", 0.5, 0, 0.1469], ["Pt", "4i", 0, 0, 0.2481], ["Cu", "4j", 0.5, 0, 0.4032], ["Si", "4i", 0, 0, 0.4499], ["Si", "4j", 0.5, 0, 0.3036]], "relaxed_in": "r²SCAN", "starting_structure": "a calculated one from the Open Quantum Materials Database"}, "values": {"sites": {"La1": {"Vzz_1e21_V_per_m2": 4.15, "asymmetry": 0.41, "isotope": "139La", "quadrupole_coupling_size_MHz": 20.7, "highest_NQR_line_MHz": 4.36}, "La2": {"Vzz_1e21_V_per_m2": 4.86, "asymmetry": 0.14, "isotope": "139La", "quadrupole_coupling_size_MHz": 24.2, "highest_NQR_line_MHz": 5.17}, "Pt": {"Vzz_1e21_V_per_m2": -7.44, "asymmetry": 0.02, "Vzz_axis": "along c"}, "Cu": {"Vzz_1e21_V_per_m2": 5.71, "asymmetry": 0.38, "isotope": "63Cu", "quadrupole_coupling_size_MHz": 30.4, "highest_NQR_line_MHz": 15.6}, "Si1": {"Vzz_1e21_V_per_m2": 2.34, "asymmetry": 0.1}, "Si2": {"Vzz_1e21_V_per_m2": -0.47, "asymmetry": 0.78}}}, "ground_state": {"method": "r²SCAN", "program": "dft", "energy_above_hull_meV_per_atom": 87, "magnetic_order": "none"}, "notes_on_the_results": {"notes": ["By Löwdin's projections in the DFT code, Pt's d orbitals hold 8.96 electrons, and dxy + dx²−y² − (dxz + dyz)/2 − dz² is +0.01, with z along the axis of Vzz. These counts move charge from anions to cations, so they compare only between sites with like neighbours, and to about 0.03 electron. A positive imbalance makes Vzz more positive, but uneven p orbitals, which aren't counted, often outweigh it.", "The gradient at Pt is what is left of large parts that cancel.", "At La1, La2, Cu, Si1 and Si2, a coarser mesh of k-points may change the gradient by up to a quarter, or by 0.04 × 10²¹ V/m² where it is small."]}, "run_times": {"this_property": ["r²SCAN single point with electric field gradients (11 atoms, 880 k-points): 2.4 min on 4 vCPUs (Intel Xeon).", "r²SCAN single point with electric field gradients on a coarser k-mesh as a check (11 atoms, 400 k-points): 74 s on 4 vCPUs (Intel Xeon).", "r²SCAN single point (11 atoms, 400 k-points): 61 s on 4 vCPUs (Intel Xeon).", "Together these used 19 vCPU-minutes."]}}